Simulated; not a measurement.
{"formula": "BiVO4", "space_group": "I4_1/a", "property": "surface energy and band edges", "of": {"face": "(1 0 1)", "termination": "Bi, with O at 0.15 Å beneath it as cut"}, "method": {"name": "r²SCAN on a slab, with HSE06 for the band edges that are marked so", "program": "dft", "known_error": "In our tests on ten faces, ionisation energies were on average 0.4 eV off in HSE06 and 0.8 in r²SCAN, and up to 1.1 and 1.7 too low (MgO), and seven faces' affinities 0.3 and 0.4 eV off on average, and up to 0.9 and 1.2; the surface energy is untested."}, "notes": ["The cut breaks 18.4 Bi–O (2.43 to 2.47 Å) bonds per nm², for the two new faces together.", "The slab is bare and stoichiometric. A learned potential (PET-OMat) chose its cut and starting positions, from which r²SCAN relaxed it, with its middle held. A reconstruction may have been missed.", "The remaining notes are on the crystal's structure and ground state.", "With spin–orbit coupling a gap in r²SCAN is usually too narrow, so it needn't be nearer the real one than the gap without."], "values": {"surface_energy_J_per_m2": 0.44, "ionisation_energy_eV": 6.09, "electron_affinity_eV": 3.67, "ionisation_energy_hse06_eV": 6.55, "electron_affinity_hse06_eV": 3.26, "gap_at_face_eV": 2.42, "tensile_surface_stress_averaged_over_directions_N_per_m": 0.2, "outer_atoms_move_out_from_slab_middle_A": {"Bi": -0.21}}, "structure": {"origin_choice": 2, "cell": {"a": 5.121, "c": 11.621}, "sites": [["Bi", "4a", 0, 0.25, 0.125], ["V", "4b", 0, 0.25, 0.625], ["O", "16f", 0.1391, 0.0011, 0.7037]], "relaxed_in": "r²SCAN", "starting_structure": "a calculated one from the Materials Project", "slab": {"atoms": 60, "thickness_A": 23.4, "surface_cell": {"a": 5.12, "b": 6.85, "gamma": 112.0}}}, "ground_state": {"method": "r²SCAN", "program": "dft", "energy_above_hull_meV_per_atom": 0, "magnetic_order": "none"}, "notes_on_the_results": {"notes": ["The values leave out spin–orbit coupling, which takes the crystal's gap from 2.42 to 2.28 eV, and can move both band edges.", "The remaining notes are on the crystal's structure and ground state.", "The crystal's relaxation began in space group C2/c with 12 atoms in the primitive cell, and ended within 0.03 Å of the higher symmetry of space group I4_1/a.", "Without spin–orbit coupling, a wide gap in r²SCAN of an oxide of Bi is typically within about 10% of the measured edge of absorption."]}, "run_times": {"this_property": ["The learned potential PET-OMat, first guess at the structure, which DFT may not use (12 atoms): 6 s on 4 vCPUs (AMD EPYC).", "The learned potential PET-OMat, screening and relaxations of candidate slabs, 3 runs (at most 128 atoms): from 97 s (1 face) to 11 min (13 faces) on 16 vCPUs, summing to 15 min.", "r²SCAN relaxation in a fixed cell, 6 runs (cell with vacuum): from 42 s (36 atoms, 16 k-points, 5 steps) to 7.8 min (60 atoms, 12 k-points, 9 steps) on 16 vCPUs (AMD EPYC), summing to 18 min.", "r²SCAN single point, 7 runs: from 5 s (12 atoms, 80 k-points) to 25 s (36 atoms, 16 k-points, cell with vacuum) on 4 vCPUs (AMD EPYC), summing to 76 s.", "r²SCAN single point, 5 runs (cell with vacuum): from 22 s (48 atoms, 4 k-points) to 81 s (72 atoms, 9 k-points) on 16 vCPUs, summing to 3.6 min.", "r²SCAN single point with band energies, 3 runs (cell with vacuum): from 47 s (36 atoms, 16 k-points, bands at 38 k-points) to 2.1 min (72 atoms, 9 k-points, bands at 20 k-points) on 16 vCPUs, summing to 4.4 min.", "r²SCAN single point with band energies, 2 runs (12 atoms, bands at 1 k-point): 3 s (75 k-points) and 3 s (4×4×4 k-mesh) on 4 vCPUs (AMD EPYC).", "HSE06 single point with band energies (12 atoms, 75 k-points, bands at 5 k-points): 47 s on 16 vCPUs (Intel Xeon).", "HSE06 single point, 3 runs (cell with vacuum): from 66 s (24 atoms, 9 k-points) to 8.9 min (48 atoms, 4 k-points) on 16 vCPUs (AMD EPYC), summing to 15 min.", "Together these used 15 vCPU-hours.", "These runs were for 3 cuts of its faces together."]}}